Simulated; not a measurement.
{"formula": "LaNiIn", "space_group": "P-62m", "property": "optical response and colour of a metal", "method": {"name": "r²SCAN", "program": "dft", "known_error": "In our tests on 21 metals, its reflectance near 633 nm missed the measured one by 4 percentage points in the median, but by 19 to 28 in copper, TiN and AuAl₂, and in an earlier test by 38 in VN."}, "notes": ["The spectrum is that of independent particles, without local fields or spin–orbit coupling. The free electrons' damping isn't calculated, but taken as 0.1 eV. The transitions between bands are smeared by 0.1 eV, and their lifetimes, which would smooth peaks and dips, are left out.", "A reflectance is a flat surface's at normal incidence, and the colour is that of its mirror reflection in daylight. They and ε are means over polarisations. The film is free-standing and has that mean ε, and the sunlight is AM1.5G. The sphere is far smaller than the wavelength, and a value for a range is a mean over photon energy. The dip is the lowest clear local minimum from 390 to 750 nm, and its place is only rough.", "r²SCAN misplaces the f levels of La, so the transitions from or to them are unreliable.", "The lowest plasmon is taken as the first energy at which ε₁ rises through zero with an ε₂ under 2, or under 5 if that zero is sharp. The strongest peak of energy loss can lie far higher. Over 8 eV ε₁ often grazes zero, so the plasmon can be many eV wide, and another zero could have counted. Its energy hasn't been tested against measurement.", "The remaining notes are on the crystal's structure and ground state.", "A real form can lie above another if it is made at high pressure or temperature. DFT can also misrank two forms, as r²SCAN puts rutile above anatase, and hcp Co above bcc."], "caution": "The crystal's structure or ground state is in some doubt; see the notes after the results.", "structure": {"cell": {"a": 7.587, "c": 4.035}, "sites": [["La", "3f", 0.4177, 0, 0], ["Ni", "1a", 0, 0, 0], ["Ni", "2d", "1/3", "2/3", 0.5], ["In", "3g", 0.7595, 0, 0.5]], "relaxed_in": "r²SCAN", "starting_structure": "a calculated one from the Materials Project"}, "values": {"unscreened_plasma_energy_of_free_electrons_eV": 3.21, "least_unscreened_plasma_energy_over_polarisations_eV": 2.71, "polarisation_of_plasmon_and_onset": "along c", "lowest_plasmon_eV": 12.23, "interband_onset_eV": null, "reflectance_percent": {"450 nm": 56, "550 nm": 52, "633 nm": 58, "650 nm": 59}, "permittivity_at_633_nm": {"ε1": -4.1, "ε2": 20}, "dip_in_reflectance": {"wavelength_nm": 520, "reflectance_percent": 51}, "interband_ε2": {"0.5 eV": 61, "0.75 eV": 32, "1 eV": 27, "1.25 eV": 30, "1.5 eV": 24, "2 eV": 19, "3 eV": 12, "5 eV": 5.0}, "plasmonic_quality_−ε1/ε2_at_633_nm": 0.2, "colour_CIELAB": {"L*": 78, "a*": 4, "b*": -1, "C*": 4}, "sunlight_absorbed_by_an_opaque_piece_percent": 42, "daylight_through_a_10_nm_film_percent": 24, "width_of_hyperbolic_range_eV": 0.0, "absorption_of_a_small_sphere_in_water_um2_per_um3": {"400 to 700 nm": 16, "700 to 1350 nm": 5.1}, "mean_interband_ε2_from_800_to_2500_nm": 31}, "ground_state": {"method": "r²SCAN", "program": "dft", "energy_above_hull_meV_per_atom": 41, "magnetic_order": "none"}, "notes_on_the_results": {"notes": ["The free electrons' plasma energy is 3.21 eV (2.7 across c and 4.0 along c). The plasmon is given for light polarised along c, where the crystal conducts best. That polarisation's ε₁ first rises through zero at 1.14 eV, but with an ε₂ of 20 that is too damped to count as a plasmon. The lowest zero that is sharp, or has little loss, is the plasmon at 12.23 eV.", "For light polarised along c, the ε₂ of the transitions between bands is already over 1 at 0.3 eV, the lowest energy that is looked at, so no onset is given. A clear window, in which it stays under 1 just above the plasmon, is looked for only where the plasmon lies under 5 eV.", "The absorption of a small sphere of it in water has no strong, clear peak between 0.5 and 5 eV, but rises to 104 μm² per μm³ by 5 eV. The sphere's plasmon needs ε₁ near −3.5 and a small ε₂.", "From 0.86 eV to 1.14 eV, ε₁ is negative for one polarisation and positive for another, and that is the widest of several such stretches. But to count as hyperbolic it has to be larger in size than ε₂ in both, and no such range is 0.05 eV wide. Within that stretch it comes nearest at 1.04 eV, where ε is 7.8 + 32i across c and −5.0 + 21i along c.", "The remaining notes are on the crystal's structure and ground state.", "The crystal lies 41 meV per atom above another structure of this formula, one from OQMD in space group C2/m."]}, "run_times": {"this_property": ["r²SCAN single point with independent-particle optics (9 atoms, 396 k-points, 108 empty bands): 24 min on 4 vCPUs (AMD EPYC)."]}}